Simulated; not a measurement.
{"formula": "Sc2CoPd", "space_group": "Fm-3m", "property": "Bader charges", "method": {"name": "r²SCAN, with Bader's analysis of the density", "program": "our DFT code", "known_error": "In our tests on over 100 crystals, our DFT code's and VASP's mean charges of an element differed by 0.01 e in the median, and by about 0.3 e at most, in perchlorates, where our DFT code's match a calculation with all the electrons."}, "notes": ["A Bader charge is not an oxidation state: in a salt it's usually smaller, and in an alloy it also counts how the atoms share the space.", "Our own script averages the atoms' charges, and gives any maximum of the density on a bond between two like atoms of a non-metal or metalloid to those atoms.", "Electrons between the atoms, as in an electride, count as an atom's unless the density has a maximum there.", "The remaining notes are on the crystal's structure and ground state.", "r²SCAN puts the magnetic metals Cr, Fe and Co too low in energy beside many of their compounds, so one that has been made can seem unstable, most of all where that element is among its competing phases.", "r²SCAN can give a metal moments that are too large, or that the real one lacks, and can choose the wrong order."], "structure": {"cell": {"a": 6.471}, "sites": [["Sc", "8c", 0.25, 0.25, 0.25], ["Co", "4a", 0, 0, 0], ["Pd", "4b", 0.5, 0.5, 0.5]], "relaxed_in": "r²SCAN", "starting_structure": "a calculated one from the Alexandria database"}, "values": {"mean_charges_e": {"Sc": 1.53, "Co": -1.19, "Pd": -1.87}, "mean_basin_volumes_Å3": {"Sc": 10.8, "Co": 20.6, "Pd": 25.5}}, "ground_state": {"method": "r²SCAN", "program": "our DFT code", "energy_above_hull_meV_per_atom": 50, "magnetic_order": "antiferromagnetic"}, "notes_on_the_results": {"notes": ["The remaining notes are on the crystal's structure and ground state.", "The crystal lies 50 meV per atom above another structure of this formula, one from Alexandria in space group P4/mmm."]}, "run_times": {"this_property": ["Our DFT code, r²SCAN single point with Bader charges, 2 runs (8 atoms, 1,728 k-points, spin-polarised): 24 to 47 s each on 16 vCPUs (Intel Xeon)."]}}